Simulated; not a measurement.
{"formula": "Ti2Mn3Co", "space_group": "R-3m", "property": "orbital make-up of the electronic states", "method": {"name": "r²SCAN, with Löwdin's projections of the states", "program": "our DFT code", "known_error": "In our tests on 61 crystals, our DFT code and VASP agreed within 0.05 eV on a centre and 1 point on a share nine times in ten, but another choice of orbitals often changes a share by 10 to 60% of itself, and typically moves a centre by 0.1 eV, or by 0.3 for an early metal's d and 0.7 for a metal's p."}, "notes": ["Our DFT code projects the states on free atoms' orbitals, made orthogonal by Löwdin's method, and our own script averages over energy, so counts and shares are approximate.", "A shell's centre is the mean energy of the middle 80% of its filled states, over all its element's atoms, and its marks are the means around their 10% and 90% points. Its count includes its share of the bonds, so a formally empty shell has one too.", "Energies are from the Fermi level, and states are counted down to −12 eV, or −17 for Ti 3d. A shell may have gaps between its marks, so its centre is a mean and needn't be a level. Weight in a distant band can pull a mark far out, and the centre too.", "Densities of states are of both spins, and are converged to about 5%, except beside narrow peaks and in dips. Those at the Fermi level are averaged over about 0.1 eV, so beside a steep edge they take in its tail.", "The rest of the states lies in shells that aren't named, such as most elements' outer s, or in no orbital, as between the atoms. Most metals' empty p shells aren't projected on, so their neighbours' counts and shares take in part of that weight.", "The remaining notes are on the crystal's structure and ground state.", "r²SCAN puts the magnetic metals Cr, Fe and Co too low in energy beside many of their compounds, so one that has been made can seem unstable, most of all where that element is among its competing phases.", "r²SCAN can give a metal moments that are too large, or that the real one lacks, and can choose the wrong order.", "r²SCAN's large moments on Mn made several metals' volumes over 5% too large in our tests."], "structure": {"cell": {"a": 5.04, "c": 11.57}, "sites": [["Ti", "6c", 0, 0, 0.3756], ["Mn", "9d", 0.5, 0, 0.5], ["Co", "3a", 0, 0, 0]], "relaxed_in": "r²SCAN", "starting_structure": "a calculated one from the Alexandria database"}, "values": {"filled_shells": {"Ti 3d": {"electrons_per_atom": 2.9, "centre_eV": -1.64, "lower_mark_eV": -3.6, "upper_mark_eV": -0.5}, "Mn 3d": {"electrons_per_atom": 5.8, "centre_eV": -2.26, "lower_mark_eV": -4.0, "upper_mark_eV": -0.7}, "Co 3d": {"electrons_per_atom": 7.8, "centre_eV": -2.24, "lower_mark_eV": -3.9, "upper_mark_eV": -1.0}}, "states_at_the_fermi_level_per_eV_per_atom": 0.72, "mean_states_per_eV_per_atom_in_ranges_from_the_fermi_level": {"−1.5 to 0 eV": 1.35, "−0.3 to 0 eV": 0.68, "0 to 0.3 eV": 0.51, "0 to 1.5 eV": 0.9}, "shares_at_the_fermi_level_percent": {"Mn 3d": 48, "Ti 3d": 25, "Co 3d": 13, "the rest": 14}, "states_at_the_fermi_level_per_eV_per_atom_of_its_element": {"Ti 3d": 0.53, "Mn 3d": 0.7, "Co 3d": 0.56}}, "ground_state": {"method": "r²SCAN", "program": "our DFT code", "energy_above_hull_meV_per_atom": 34, "magnetic_order": "ferrimagnetic"}, "notes_on_the_results": {"notes": ["Within 1.5 eV of the Fermi level the density of states, per eV and atom and averaged over about 0.1 eV, is highest (2.60) at the lower end of that range. Within 1.5 eV of the Fermi level it is lowest (0.37) at +0.25 eV."]}, "run_times": {"this_property": ["Our DFT code, r²SCAN single point with density of states (6 atoms, 9×9×9 k-mesh, 16×16×16 k-mesh for the density of states, spin-polarised): 28 s on 16 vCPUs (AMD EPYC)."]}}